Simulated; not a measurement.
{"formula": "Si", "space_group": "Ia-3", "property": "Seebeck coefficient against doping and temperature", "of": {"carriers": "holes"}, "method": {"name": "Boltzmann equation at a constant relaxation time, on HSE06's bands with spin–orbit coupling", "program": "The DFT code and BoltzTraP2 26.3.1", "known_error": "In our tests on five undoped semimetals at 300 K, it had the wrong sign in two, and missed the measured coefficients by 8 to 79 μV/K, while it gave another, Fe₂VAl, a false gap of about 1 eV. In later tests with the DFT code on ScAs and WSi₂, whose bands overlap by over 1 eV, it had the right signs, and missed their small coefficients by up to 7 μV/K. In our tests on 16 doped crystals with gaps under 1 eV in r²SCAN, it missed 66 measured coefficients by 20 μV/K in the median, and nine in ten by under 70. Our tests had bands that were fitted to HSE06's levels at fewer k-points."}, "notes": ["Each mass is that of one parabolic band with as many holes and the same conductivity or Seebeck coefficient. Those are of the holes alone, and count the undoped crystal's own among them.", "While one sign of carrier conducts, the coefficient depends on how the relaxation time changes with energy, and not on its length. The second set of values has scattering in proportion to the density of states, which in doped crystals missed measurements by more, nearly always falling short, and sometimes had the wrong sign. Among undoped semimetals it had the measured sign in CoSi, NbP, NbAs, TaAs and ScAs, but on r²SCAN's bands not in Fe₂VAl.", "Doping only moves the Fermi level in the static crystal's bands, which is crude at 10²¹ per cm³. Phonon drag and polarons are left out, and whether the crystal can be so doped or so heated isn't calculated."], "caution": "Some of these results are doubtful; see the notes after them.", "structure": {"cell": {"a": 6.647}, "sites": [["Si", "16c", 0.1007, 0.1007, 0.1007]], "relaxed_in": "r²SCAN", "starting_structure": "a calculated one from the Materials Project"}, "values": {"net_doping_per_cm3": [1e+18, 1e+19, 1e+20, 1e+21], "seebeck_coefficient_microvolt_per_K": {"300 K": [-8, 35, 99, 27], "600 K": [7, 28, 130, 53], "900 K": [7, 21, 119, 77]}, "seebeck_coefficient_with_scattering_by_density_of_states_microvolt_per_K": {"300 K": [-91, -66, 62, 15], "600 K": [-81, -75, 25, 29], "900 K": [-58, -56, -8, 42]}, "conductivity_over_relaxation_time_1e18_per_ohm_m_s": {"300 K": [1.9, 1.9, 5.9, 61], "600 K": [4.1, 4.1, 6.9, 60], "900 K": [6.9, 6.9, 8.9, 59]}, "undoped_seebeck_coefficient_microvolt_per_K": {"300 K": -13, "600 K": 4, "900 K": 5}, "undoped_seebeck_coefficient_with_scattering_by_density_of_states_microvolt_per_K": {"300 K": -93, "600 K": -81, "900 K": -58}, "undoped_conductivity_over_relaxation_time_1e18_per_ohm_m_s": {"300 K": 1.9, "600 K": 4.1, "900 K": 6.9}, "undoped_carriers_of_each_sign_per_cm3": {"300 K": 1.4e+19, "600 K": 2.9e+19, "900 K": 5e+19}, "fermi_level_below_the_valence_band_top_eV": {"300 K": [0.02, 0.03, 0.12, 0.45], "600 K": [0.0, 0.01, 0.1, 0.45], "900 K": [-0.01, 0.0, 0.08, 0.44]}, "conductivity_mass_in_electron_masses": {"300 K": [0.49, 0.49, 0.48, 0.46], "600 K": [0.48, 0.48, 0.48, 0.47], "900 K": [0.48, 0.48, 0.48, 0.47]}, "seebeck_mass_in_electron_masses": {"300 K": [0.72, 0.74, 0.8, 0.9], "600 K": [0.8, 0.8, 0.82, 0.9], "900 K": [0.84, 0.84, 0.85, 0.9]}, "highest_power_factor_over_relaxation_time_1e10_W_per_m_K2_s": {"300 K": 5.8, "600 K": 20, "900 K": 38}, "doping_at_that_power_factor_per_cm3": {"300 K": 1e+20, "600 K": 5e+20, "900 K": 6e+20}, "seebeck_coefficient_at_that_power_factor_microvolt_per_K": {"300 K": 94, "600 K": 83, "900 K": 102}, "with_a_coefficient_of_at_least_100_microvolt_per_K": {"highest_power_factor_over_relaxation_time_1e10_W_per_m_K2_s": {"300 K": 5.8, "600 K": 19}, "doping_at_that_power_factor_per_cm3": {"300 K": 1e+20, "600 K": 3e+20}, "seebeck_coefficient_at_that_power_factor_microvolt_per_K": {"300 K": 101, "600 K": 101}}, "overlap_of_these_bands_eV": 0.02}, "ground_state": {"method": "r²SCAN", "program": "dft", "energy_above_hull_meV_per_atom": 186, "magnetic_order": "none"}, "notes_on_the_results": {"notes": ["Those differ slightly, which adds to the error of any difference between the runs, and can by itself fail a check.", "HSE06's levels were calculated at every k-point. A rough fit to them, from r²SCAN's bands, served only to choose the first of those k-points.", "The bands have an overlap of 0.02 eV, against an overlap of 0.09 eV in r²SCAN with spin–orbit coupling. A narrow gap or an overlap can change much with the method, and these results with it.", "Within 0.3 eV of their top, the valence bands have maxima at H (one valley), at H (one valley, 0.05 eV lower) and at H (one valley, 0.26 eV lower). Valleys with a barrier of under 15 meV between them count as one. Where two bands cross, the interpolation can make the crossing look like a valley.", "The sums count the calculated bands' states within 1.2 eV of the band edges, with BoltzTraP2's limit on the Fermi function's argument (fd._FD_XMAX) set to 60. For the second set, our script finds the mean squared velocity at each energy in bins of 0.005 meV, on up to eight randomly shifted k-meshes.", "BoltzTraP2 interpolated the bands from 89 k-points that symmetry leaves distinct, and misses further points near the edges by about 1 meV. As a check, the sums were repeated with those further points in the interpolation, and on a coarser mesh of the interpolated bands, each time with other random shifts. That changes the given tables of Seebeck coefficients and conductivities by 3% or less, with a coefficient's size taken as at least 86 μV/K and at most 500.", "If the real crystal has a gap, even HSE06 may leave it too narrow or closed, since the structure was relaxed without one, which can move the bonds that set it.", "The undoped crystal's own electrons and holes change the coefficient by 10 μV/K or more up to 10¹⁹ per cm³ at 300 K, up to 10²⁰ at 600 K and up to 10²⁰ at 900 K, and the second set's often at heavier doping and lower temperature too. Those values, of which some even have their sign reversed, hang on the overlap, and on giving electrons and holes the same relaxation time.", "The undoped values hang on the overlap, and the coefficient above all on the assumption that electrons and holes have the same relaxation time. At 600 and 900 K the two sets disagree even in its sign, so the bands alone don't settle it.", "The highest power factor is sought among the dopings of 10¹⁷ to 10²¹ per cm³ that give the coefficient the carriers' own sign, and leave the Fermi level within 0.5 eV of the overlap. At 300 and 600 K its coefficient is under 100 μV/K in size, so the carriers' own conduction of heat would leave a poor thermoelectric.", "The remaining notes are on the crystal's structure and ground state.", "Another structure of this formula, a measured one (COD 4104917) in space group Fd-3m, lies 186 meV per atom below the crystal.", "The ground state's bands, in r²SCAN, touch or overlap only slightly, and that functional can close a real gap."]}, "run_times": {"this_property": ["r²SCAN+SOC single point with band energies, 5 runs (8 atoms, 7×7×7 k-mesh): from 5 s (bands at 8 k-points) to 12 s (bands at 178 k-points) on 16 vCPUs (AMD EPYC), summing to 42 s.", "Gaussian-process model of a hybrid's correction to the bands, 4 runs: 1 to 2 s each on 4 vCPUs (AMD EPYC), summing to 6 s.", "HSE06+SOC single point with band energies, 3 runs (8 atoms, 4×4×4 k-mesh, light settings): from 36 s (bands at 20 k-points) to 49 s (bands at 28 k-points) on 16 vCPUs (AMD EPYC), summing to 2.2 min.", "HSE06+SOC single point with band energies, 2 runs (8 atoms, 4×4×4 k-mesh, light settings): 83 s (bands at 6 k-points) and 69 min (bands at 111 k-points) on 16 vCPUs (Intel Xeon).", "BoltzTraP2, band interpolation and Boltzmann transport, 3 runs (8 atoms, 5 bands): from 10 s (117 irreducible k-points) to 24 s (89 irreducible k-points) on 4 vCPUs (Intel Xeon), summing to 44 s.", "BoltzTraP2, band interpolation and search for valleys (8 atoms, 5 bands, 89 irreducible k-points): 3 s on 4 vCPUs (Intel Xeon).", "Together these used 20 vCPU-hours."]}}